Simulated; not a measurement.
{"formula": "La4MgIn2", "space_group": "R-3m", "property": "magnetic ground state among collinear orders", "method": {"name": "r²SCAN", "program": "dft", "known_error": "On metals with no moment on V to Ni or in an f shell in our tests, it told rightly whether a magnet has a net moment or is an antiferromagnet in 4 of 7, gave moments to 7 of 18 that have no magnetic order, and made weak magnets' moments several times too large. Its competing phases and elements may have used any of our builds. Put on one zero, their energies agreed within 0.13 meV per atom in nine of ten, but about one magnetic run in fifty ended in another state."}, "notes": ["The moments are spins alone, and a site's is that within a sphere whose radius is about 0.4 of its atom's shortest bond.", "A label such as La1 counts that element's sites, in the structure's order."], "caution": "Some of these results are doubtful; see the notes after them.", "values": {"magnetic_order": "antiferromagnetic", "kind_of_order_is_decided_in_this_method": false, "net_moment_μB_per_formula_unit": 0.0, "site_moments_μB": {"La1": [0.27, -0.27], "La2": [0.08, -0.08]}, "list_of_orders": [{"order": "the ground state's order (spins opposed in none of the La1–La1 pairs at 3.69 Å, none at 6.65 Å and all at 7.00 Å)", "energy_meV_per_magnetic_atom": -1.3}, {"order": "parallel spins", "energy_meV_per_magnetic_atom": 0}, {"order": "spins opposed in 1/3 of the La1–La1 pairs at 3.69 Å, all at 6.65 Å and all at 7.00 Å", "energy_meV_per_magnetic_atom": 5.0}, {"order": "spins opposed in 1/3 of the La1–La1 pairs at 3.69 Å, all at 6.65 Å and none at 7.00 Å", "energy_meV_per_magnetic_atom": 6.7}]}, "structure": {"cell": {"a": 5.534, "c": 26.524}, "sites": [["La", "6c", 0, 0, 0.132], ["La", "6c", 0, 0, 0.3854], ["Mg", "3a", 0, 0, 0], ["In", "6c", 0, 0, 0.2574]], "relaxed_in": "r²SCAN", "starting_structure": "a calculated one from the Alexandria database"}, "ground_state": {"method": "r²SCAN", "program": "dft", "energy_above_hull_meV_per_atom": 72}, "notes_on_the_results": {"notes": ["By their coarse meshes of k-points, the list's energies can be several meV off.", "The magnetic order is undecided, since the lowest states are too close to rank with confidence. One of them has a net moment of 1.6 μB per formula unit, and the values are for another. Spins are parallel out to 6.65 Å, and opposed in all of the La1–La1 pairs at 7.00 Å and in none at 8.65 Å. The spins form (001) layers 1.8 to 7.0 Å apart, two up and two down. DFT often gives a metal weak moments that the real one lacks, so this one's may not be real.", "This is the lowest state found from ten collinear starts. The list's distances and energies, per magnetic atom, are from rougher runs with fewer k-points, on the structure relaxed from parallel spins. With the full k-points, and relaxed only where that promised a gain, this state lies 2.5 meV per magnetic atom below parallel spins. Relaxing this order promised next to no gain, so its structure is the one to which the parallel start relaxed. The list leaves out further states, from +6.8 up. The atoms that count as magnetic here are half of the La."]}}